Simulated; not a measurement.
{"formula": "NaLiHSiB3O8", "space_group": "P2_1/c", "property": "relaxed structure and ground state", "method": {"name": "PBEsol", "program": "dft", "in_general": "The crystal is relaxed with density functional theory in a plane-wave PAW code, using PBEsol, a GGA functional, with spin. DFT starts from a learned potential's guess (PET-MAD or PET-OMat) where that lies near the starting structure, and from the starting structure too where the guess goes far. A few collinear magnetic orders are tried wherever a moment survives, and the relaxation keeps the starting symmetry unless such an order lowers it. All this is at 0 K, for perfectly ordered crystals, without zero-point energy, spin–orbit coupling, a Hubbard U or long-range dispersion forces."}, "values": {"volume_Å3_per_atom": 9.93, "density_g_per_cm3": 2.45, "formation_energy_eV_per_atom": -2.411, "band_gap_eV": 5.3, "least_direct_gap_eV": 5.3, "magnetic_order": "none"}, "structure": {"cell": {"a": 6.759, "b": 13.871, "c": 7.704, "beta": 124.45}, "sites": [["Na", "4e", 0.0247, 0.0087, 0.2414], ["Li", "4e", 0.4565, 0.198, 0.1254], ["H", "4e", 0.2939, 0.6143, 0.0494], ["Si", "4e", 0.0502, 0.7465, 0.7139], ["B", "4e", 0.2266, 0.1525, 0.6773], ["B", "4e", 0.325, 0.6498, 0.5876], ["B", "4e", 0.4561, 0.0057, 0.7107], ["O", "4e", 0.0196, 0.1531, 0.6982], ["O", "4e", 0.1306, 0.6583, 0.3639], ["O", "4e", 0.1817, 0.2244, 0.5175], ["O", "4e", 0.2412, 0.0536, 0.6097], ["O", "4e", 0.2818, 0.7141, 0.715], ["O", "4e", 0.3244, 0.5462, 0.6467], ["O", "4e", 0.4465, 0.1737, 0.8772], ["O", "4e", 0.4551, 0.5914, 0.1643]], "relaxed_in": "PBEsol", "starting_structure": "a measured one from the Crystallography Open Database", "before_relaxation": {"space_group": "P2_1/c", "cell": {"a": 6.762, "b": 13.802, "c": 7.688, "beta": 124.09}, "sites": [["Na", "4e", 0.0267, 0.0094, 0.2456], ["Li", "4e", 0.462, 0.1995, 0.1383], ["H", "4e", 0.301, 0.6007, 0.064], ["Si", "4e", 0.0378, 0.7461, 0.7048], ["B", "4e", 0.2096, 0.1602, 0.6623], ["B", "4e", 0.308, 0.6507, 0.584], ["B", "4e", 0.471, 0.0022, 0.714], ["O", "4e", 0.0267, 0.1517, 0.7127], ["O", "4e", 0.115, 0.6584, 0.3491], ["O", "4e", 0.1843, 0.2241, 0.5105], ["O", "4e", 0.2543, 0.0506, 0.6239], ["O", "4e", 0.2673, 0.7182, 0.7102], ["O", "4e", 0.3154, 0.544, 0.648], ["O", "4e", 0.4511, 0.1725, 0.8802], ["O", "4e", 0.4701, 0.5949, 0.1638]]}}, "measured": ["Measured at 298 K: a = 6.762 Å, b = 13.802 Å, c = 7.688 Å and β = 124.09° (Whitfield et al., Acta Crystallographica B, 2007; COD 2102838). The relaxed volume is 0.2% larger. In the measured cell, the relaxed fractional coordinates put every atom but H within 0.16 Å of its measured place, and every H within 0.21 Å. A measured place of H is often rough, above all where it was found with X-rays, which hardly see H and put it too near the atom that it is bonded to. One B atom's 4 nearest O in the measured crystal lie at a mean of 1.52 Å, and in the relaxed one the same atoms lie at a mean of 1.47 Å. Either the calculation or the measurement may be at fault, since published coordinates are often much less sure than the cell."], "notes_on_the_results": {"notes": ["Relaxed NaLiHSiB₃O₈: space group P2_1/c, 60 atoms in the primitive cell, 9.93 Å³ per atom, 2.45 g/cm³", "Neighbours: Na has 6 O at 2.26 to 2.76 Å [1 more O at 3.21 Å]. Li has 4 O at 1.88 to 2.02 Å [LiO₄, with angles of 101 to 123°; 1 more O at 2.66 Å]. H has 1 O at 0.99 Å, and faces 1 O at 1.96 Å (O–H···O 174°). Si has 4 O (2 at 1.62, 1 at 1.63 and 1 at 1.65 Å) [SiO₄ tetrahedron, angles 106 to 114°]. B1 and B2 have 4 O at 1.44 to 1.51 Å. B3 has 3 O (2 at 1.37 and 1 at 1.39 Å). O1 and O2 have 1 B at 1.47 to 1.50 Å, 1 Si at 1.63 to 1.65 Å (B–O–Si 123 to 128°) and 1 Na at 2.26 to 2.35 Å. O3 and O5 have 1 B at 1.47 to 1.48 Å, 1 Si at 1.62 Å (B–O–Si 134 to 136°) and 1 Li at 1.88 to 1.91 Å. O4 has 2 B at 1.37 and 1.49 Å (120° apart) and 2 Na at 2.43 and 2.76 Å. O6 has 2 B at 1.37 and 1.51 Å (116° apart) and 2 Na at 2.61 and 2.62 Å. O7 has 2 B at 1.44 and 1.45 Å (120° apart) and 1 Li at 1.90 Å. O8 has 1 H at 0.99 Å, 1 B at 1.39 Å and 1 Li at 2.02 Å. The shortest Li–Si distance is 2.93 Å, Na–B 3.01 Å, Na–Si 3.48 Å, Na–Na 3.55 Å and Si–Si 3.85 Å.", "DFT ends in this structure both from the starting structure and from a learned potential's guess.", "Formation energy: −2.411 eV per atom, from bcc Na (space group Im-3m), bcc Li (space group Im-3m), H₂ molecules, Si (space group Fd-3m), α-rhombohedral B (space group R-3m) and O₂ molecules.", "Magnetism: no moments survive from a start with parallel spins.", "Band gap (PBEsol): 5.30 eV, direct, at Γ."]}, "run_times": {"this_calculation": ["The learned potential PET-MAD, first guess at the structure, which DFT may not use (60 atoms): 22 s on 4 vCPUs (AMD EPYC).", "PBEsol single point, 3 runs (60 atoms): from 10 s (18 k-points, spin-polarised) to 28 s (72 k-points) on 16 vCPUs, summing to 50 s.", "PBEsol relaxation, 2 runs (60 atoms): 18 s (12 k-points, 6 steps) and 21 s (18 k-points, 8 steps) on 16 vCPUs (AMD EPYC).", "PBEsol single point with band energies, 2 runs (60 atoms, 18 k-points): 8 s (bands at 7 k-points) and 90 s (bands at 72 k-points) on 16 vCPUs.", "Together these used 51 vCPU-minutes."]}}